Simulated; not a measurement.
{"formula": "Mo3Os", "space_group": "Pm-3n", "property": "electron–phonon coupling and superconductivity", "method": {"name": "Harmonic phonons and their coupling to the electrons by linear response in r²SCAN, without spin–orbit coupling, and then the isotropic Eliashberg equations, with an assumed μ* of 0.13, the conventional value (arXiv:cond-mat/9604124), which we take at the phonons' root mean square energy", "program": "dft", "known_error": "In our tests on 39 superconductors it gave 0.3 to 5.5 times the measured transition temperature, and typically 1.3 times, on 20 its λ was typically 1.5 times the value inferred from experiment, and a few metals that hardly superconduct, or don't, got transitions of up to 12 K."}, "notes": ["The mesh of phonons stands for a supercell 17 Å wide. The electrons' smearing of 0.4 eV, with which the phonons were calculated, can hide a weak charge-density wave. For the sums over the Fermi surface, the phonons and their coupling were interpolated onto a much denser mesh.", "Our own script gets the gap at 0 K, which is Δ and not 2Δ, from the isotropic transition by Mitrović's fit, the coherence length from that gap, and the penetration depth from λ and the plasma energy, as means over directions for a crystal without defects."], "values": {"electron_phonon_coupling_lambda": 1.49, "lambda_by_the_element_that_moves": {"Mo": 0.97, "Os": 0.52}, "three_lowest_branches_share_of_lambda_percent": 35, "most_strongly_coupled_share_of_the_zone_that_gives_half_of_lambda_percent": 44, "superconducting_temperature_K": 17, "superconducting_temperature_at_other_mu_star_K": {"0.10": 19, "0.16": 15}, "superconducting_temperature_anisotropic_K": 17, "superconducting_temperature_by_mcmillans_formula_K": 16, "superconducting_temperature_by_allen_and_dynes_formula_K": 18, "superconducting_gap_meV": 3.2, "gap_spread_percent": 29, "london_penetration_depth_nm": 60, "coherence_length_nm": 11, "sommerfeld_coefficient_with_phonon_enhancement_mJ_per_K2_per_mol_of_formula_units": 21, "states_of_both_spins_at_fermi_level_per_eV_per_atom": 0.88, "plasma_energy_eV": 5.2, "root_mean_square_fermi_speed_1e6_m_per_s": 0.42, "coupling_weighted_logarithmic_mean_phonon_energy_meV": 14, "coupling_weighted_root_mean_square_phonon_energy_meV": 16, "lambda_times_mean_square_phonon_energy_meV2": 400, "phonon_energy_below_which_half_of_lambda_lies_meV": 13, "highest_phonon_energy_meV": 35}, "measured": ["Measured: superconducting temperature 12.7 K (A15).", "Measured: superconducting temperature 12.7 K (A15, highest reported, composition may deviate from 3:1)."], "structure": {"cell": {"a": 4.97}, "sites": [["Mo", "6c", 0.25, 0, 0.5], ["Os", "2a", 0, 0, 0]], "relaxed_in": "r²SCAN", "starting_structure": "a measured one from the Crystallography Open Database"}, "ground_state": {"method": "r²SCAN", "program": "dft", "energy_above_hull_meV_per_atom": 26, "magnetic_order": "none"}, "notes_on_the_results": {"notes": ["The anisotropic transition temperature is from equations that let the gap vary over the Fermi surface, and follow the density of states away from the Fermi level. At a quarter of that temperature, the middle 90% of the states at the Fermi level have gaps of 2.69 to 3.59 meV, a spread of 29% of their mean.", "With an eighth of the points on the mesh for the Fermi surface, λ comes out 2% lower, and the transition 0.2 K lower. The full mesh's density of states is within 3% of the converged one. There were 2 runs, in which the phonons' mesh, the k-points and the Fermi surface's mesh stood for supercells of the following widths. At 15, 30 and 89 Å, the softest phonons depended much on their interpolation, and λ was 1.52. The run at 17, 34 and 103 Å gave this result.", "Its λ is over 1.3, and one so large is often overstated. In our test, three compounds with one got about two to four times the λ that measurements give. Spin–orbit coupling is left out, which may matter with Os."]}, "run_times": {"this_property": ["r²SCAN single point, 2 runs (8 atoms): 4 s (5×5×5 k-mesh) and 8 s (686 k-points) on 4 vCPUs (Intel Xeon).", "r²SCAN relaxation (8 atoms, 500 k-points, 4 steps): 8 s on 4 vCPUs (Intel Xeon).", "r²SCAN DFPT electron–phonon coupling with its ground state, Boltzmann resistivity and Eliashberg equations, 2 runs (8 atoms): 7.3 min (6×6×6 k-mesh, 3×3×3 q-mesh, 18×18×18 fine k- and q-mesh) and 13 min (256 k-points, 32-point q-mesh, 6,912-point fine k- and q-mesh) on 60 vCPUs (Intel Xeon).", "Together these used 20 vCPU-hours."]}}